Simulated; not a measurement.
{"formula": "La2Y3ScTe6", "space_group": "C2/m", "property": "relaxed structure and formation energy", "method": {"name": "r²SCAN+rVV10", "program": "dft", "known_error": "On compounds with a large volume per atom in our tests, it missed measured formation enthalpies by 0.06 eV per atom and volumes by 1.7% on average. Its competing phases and elements may have used any of our builds. Put on one zero, their energies agreed within 0.13 meV per atom in nine of ten, but about one magnetic run in fifty ended in another state."}, "notes": ["A learned potential took the relaxation's first steps, and DFT finished it. No distortion of lower symmetry was looked for, except any that an order of spins or orbitals brings, so the crystal may be unstable against one.", "The values with spin–orbit coupling rest on a further run, with no atom moved. All the others leave it out.", "The hull is built from a list of measured and predicted phases of these elements, in the same method. Most of those were relaxed by a learned potential and then loosely by DFT, which in a few left the potential's cell as it was.", "In our tests the cohesive energies of 22 transition metals missed by 0.4 eV per atom on average, and a compound carries its elements' errors in proportion.", "The states at the Fermi level are averaged over about 0.1 eV.", "A label such as Y1 counts that element's sites, in the structure's order.", "Our list of phases has no other structure of this formula, so none was compared.", "This is the lowest state found from eight collinear starts."], "structure": {"cell": {"a": 19.134, "b": 4.374, "c": 8.812, "beta": 103.27}, "sites": [["La", "4i", 0.3327, 0, 0.1656], ["Y", "2a", 0, 0, 0], ["Y", "4i", 0.3263, 0, 0.6635], ["Sc", "2c", 0, 0, 0.5], ["Te", "4i", 0.16, 0, 0.5685], ["Te", "4i", 0.162, 0, 0.0933], ["Te", "4i", 0.494, 0, 0.7373]], "relaxed_in": "r²SCAN+rVV10", "before_relaxation": {"source": "a calculated one from the Alexandria database", "space_group": "C2/m", "cell": {"a": 19.207, "b": 4.387, "c": 8.867, "beta": 103.21}, "sites": [["La", "4i", 0.3332, 0, 0.1667], ["Y", "2a", 0, 0, 0], ["Y", "4i", 0.3252, 0, 0.6631], ["Sc", "2c", 0, 0, 0.5], ["Te", "4i", 0.159, 0, 0.5681], ["Te", "4i", 0.1624, 0, 0.0923], ["Te", "4i", 0.4935, 0, 0.7371]]}}, "values": {"formation_energy_eV_per_atom": -1.584, "energy_above_hull_meV_per_atom": 46, "cohesive_energy_eV_per_atom": 4.98, "band_gap_eV": 0.0, "states_at_fermi_level_per_eV_per_atom": 0.65, "unenhanced_sommerfeld_coefficient_mJ_per_K2_per_mol_of_atoms": 1.53, "density_g_per_cm3": 6.27, "volume_Å3_per_atom": 29.91, "magnetic_order": "none", "formation_energy_with_spin_orbit_eV_per_atom": -1.576, "band_gap_with_spin_orbit_eV": 0.0, "states_at_fermi_level_with_spin_orbit_per_eV_per_atom": 0.65, "dimensions_of_bonding": 3, "is_polar": false, "nearest_neighbours_Å": {"Sc–Te": 2.98, "Y–Te": 3.02, "La–Te": 3.18}, "neighbours": {"La": "6 Te (5 at 3.18 and 1 at 3.23 Å) [LaTe₆ octahedron, angles 86 to 93°]", "Y1": "6 Te (2 at 3.02 and 4 at 3.17 Å) [YTe₆ octahedron, angles 86 to 94°]", "Y2": "6 Te at 3.03 to 3.12 Å [YTe₆ octahedron, angles 84 to 95°]", "Sc": "6 Te (2 at 2.98 and 4 at 3.05 Å) [ScTe₆ octahedron, angles 87 to 93°]", "Te1": "1 Sc at 2.98 Å, 3 Y (2 at 3.05 and 1 at 3.10 Å) and 2 La at 3.18 Å", "Te2": "3 Y (1 at 3.02 and 2 at 3.03 Å) and 3 La at 3.18 Å", "Te3": "2 Sc at 3.05 Å, 3 Y (1 at 3.12 and 2 at 3.17 Å) and 1 La at 3.23 Å"}, "lowest_mixture_of_other_formulas": [{"formula": "YTe", "space_group": "P6_3/mmc", "share_of_atoms": 0.5, "formation_energy_eV_per_atom": -1.578, "structure_is_by_analogy": true}, {"formula": "LaTe", "space_group": "Fm-3m", "share_of_atoms": 0.333, "formation_energy_eV_per_atom": -1.842, "structure_is_from": "the Materials Project"}, {"formula": "ScTe", "space_group": "P6_3/mmc", "share_of_atoms": 0.167, "formation_energy_eV_per_atom": -1.363, "structure_is_from": "the Materials Project"}], "energy_above_that_mixture_meV_per_atom": 46}, "notes_on_the_results": {"notes": ["Through its 6 Te, La shares edges with 4 La, 6 Y and 2 Sc, and corners with 6 Y. Through its 6 Te, Y1 shares edges with 4 La, 6 Y and 2 Sc, and corners with 2 La and 4 Sc. Through its 6 Te, Y2 shares edges with 4 La, 6 Y and 2 Sc, and corners with 5 La and 1 Sc. Through its 6 Te, Sc shares edges with 4 La, 6 Y and 2 Sc, and corners with 6 Y.", "The formation energy is relative to double hcp La, hcp Y (ferromagnetic in r²SCAN+rVV10, unlike the real metal; the moments lower that metal by about 40 meV per Y atom), hcp Sc (ferromagnetic in r²SCAN+rVV10, unlike the real metal; the moments lower that metal by about 40 meV per Sc atom) and trigonal Te.", "The YTe in the mixture lies 35 meV per atom below a measured form, which is in space group Fm-3m (COD 9008769)."]}, "run_times": {"relaxation_and_ground_state": ["The learned potential PET-MAD, first guess at the structure, which DFT may not use (12 atoms): 11 s on 4 vCPUs (AMD EPYC).", "r²SCAN+rVV10 single point (12 atoms, 36 k-points, spin-polarised): 26 s on 4 vCPUs (AMD EPYC).", "r²SCAN+rVV10 single point, 16 runs: from 8 s (12 atoms, 96 k-points, light settings) to 60 s (24 atoms, 54 k-points, spin-polarised, light settings) on 16 vCPUs (AMD EPYC), summing to 7.6 min.", "r²SCAN+rVV10 relaxation, 4 runs: from 26 s (12 atoms, 120 k-points, 6 steps) to 68 s (24 atoms, 144 k-points, 4 steps) on 16 vCPUs (AMD EPYC), summing to 2.6 min.", "r²SCAN+rVV10 single point with band energies (12 atoms, 144 k-points, bands at 204 k-points): 26 s on 16 vCPUs (AMD EPYC).", "r²SCAN+rVV10 single point with density of states (12 atoms, 64 k-points, 512-point k-mesh for the density of states): 16 s on 16 vCPUs (AMD EPYC).", "r²SCAN+rVV10+SOC single point with density of states (12 atoms, 64 k-points, 512-point k-mesh for the density of states): 77 s on 16 vCPUs (AMD EPYC).", "Together these used 3.3 vCPU-hours."]}}